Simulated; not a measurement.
{"material": "amorphous In₈₄W₁₆ oxide", "family": "amorphous oxide semiconductors", "design": {"base": "In", "second": "W", "second_percent": 16, "third": null, "third_percent": 0, "fourth": null, "fourth_percent": 0}, "nominal_atomic_percent": {"In": 30.66, "O": 63.5, "W": 5.84}, "method": "One cell of this glass, which learned potentials quenched from the melt and DFT then relaxed. One cell's values scatter about the glass's. Springs kept the hot anions from pairing. So fast a quench leaves more disorder than a real glass has, and the composition may really crystallise or unmix. VASP then calculated the cells in r²SCAN+rVV10 at one k-point, without spin. A cell counts as relaxed if no force is over 0.15 eV/Å. A learned potential proposes how the ions follow a strain or a field, and directions in which it slides are pinned. That can leave one cell's modulus a fifth too high. The moduli are Voigt's averages, an upper bound. Neighbours are counted within 1.32 times the cation's usual distance to its three nearest anions, and their means are over the cations. The mean bond length averages each kind of bond's median. The formation energy is from the elements' crystals and molecules, whose runs had their own cutoff and k-meshes, with no correction. The electrons' responses are plain r²SCAN's. ε∞ is from our DFT code, by perturbation theory on a 3×3×3 mesh, with the cells as VASP had relaxed them. The ions' part of κ is VASP's, with Born charges from a finite field at one k-point. The spectrum is VASP's, of independent electrons on a 3×3×3 mesh, with the empty bands raised by HSE06's shift. Tauc's line is fitted where α is 30,000 to 200,000 per cm, and no gap is given where it ends well below the cells' lowest transitions. The index is at 633 nm, from our DFT code's ε∞, with that spectrum's dispersion.", "check_against_measurements": {"summary": "Against measurements on dense films and bulk glasses of oxides and oxynitrides, this method's mean error, and its root-mean-square error in a change, were: density 1% low and 5% (45 cases); Young's modulus 18% low and 21% (29 cases); index 1% high and 3% (34 cases); dielectric constant κ 3% low and 37% (76 cases); Tauc gap 13% low and 23% (31 cases, and 1 with no value). Over amorphous materials of all sorts, they were 1% high and 2% for 50 bond lengths, and 1% high and 13% for 53 coordination numbers. No formation energy or thermal conductivity was compared. Those cases had ε∞ from VASP's finite field at one k-point, so the index and κ with our DFT code's ε∞ haven't been compared with measurements.", "properties": {"density": {"bar": "met", "least_change_taken_as_resolved": "12%"}, "Young's modulus": {"bar": "missed, with an error in a change of 21% (23% among films), against a bar of 11% and 64% for predicting no change", "least_change_taken_as_resolved": "26%"}, "refractive index": {"bar": "missed, with an error in a change of 4.1% among films, against a bar of 3.5% and 19% for predicting no change", "least_change_taken_as_resolved": "7%"}, "dielectric constant κ": {"bar": "missed, with an error in a change of 37% (45% among films), against a bar of 15% and 90% for predicting no change", "least_change_taken_as_resolved": "57%"}, "mean bond length": {"bar": "missed, with an error in a change of 2.7% among films, against a bar of 2% and 22% for predicting no change", "least_change_taken_as_resolved": "4%"}, "mean coordination number": {"bar": "missed, with an error in a change of 13% (15% among films), against a bar of 10% and 69% for predicting no change", "least_change_taken_as_resolved": "17%"}}}, "atoms_in_the_cell": {"In": 32, "O": 66, "W": 6}, "density_g_per_cm3": 7.098, "youngs_modulus_gpa": 102.771, "mean_coordination": 5.789, "mean_bond_length_angstrom": 2.127, "formation_energy_ev_per_atom": -1.899, "static_dielectric_constant": 18.496, "refractive_index": 2.178, "tauc_gap_ev": 3.074, "bulk_modulus_gpa": 105.12, "shear_modulus_gpa": 38.432, "electronic_dielectric_constant": 4.495, "hse06_gap_between_levels_at_gamma_ev": 2.506, "failures": [], "structure_from_the_learned_potential": {"cubic_cell_side_angstrom": 11.121, "positions_angstrom": {"In": [[2.126, 7.862, 10.529], [0.767, 10.954, 9.379], [2.274, 1.093, 6.465], [7.968, 10.803, 9.129], [7.528, 7.924, 3.367], [1.261, 8.938, 5.069], [0.027, 3.659, 6.786], [10.879, 6.678, 2.272], [2.942, 5.194, 1.772], [9.531, 10.147, 6.236], [4.093, 3.972, 7.135], [8.548, 2.113, 1.168], [4.649, 5.878, 9.823], [5.902, 10.948, 2.86], [9.142, 4.286, 3.655], [3.392, 8.827, 7.515], [10.478, 5.006, 10.498], [6.351, 8.748, 0.254], [4.751, 7.236, 5.017], [10.798, 1.126, 3.957], [9.769, 2.187, 9.16], [5.103, 2.699, 1.072], [6.201, 9.946, 6.099], [1.947, 5.632, 5.098], [9.693, 6.805, 5.485], [3.067, 2.551, 3.736], [7.034, 7.453, 8.005], [2.153, 2.906, 9.693], [7.557, 4.495, 7.848], [0.677, 2.947, 1.448], [2.699, 0.503, 1.124], [5.876, 4.392, 4.362]], "O": [[2.773, 7.573, 5.834], [1.977, 4.347, 6.673], [7.762, 9.539, 7.457], [7.172, 1.044, 7.5], [3.641, 7.673, 9.144], [0.132, 3.714, 8.989], [10.135, 2.994, 0.093], [7.877, 4.242, 1.66], [0.696, 2.067, 5.493], [8.294, 9.485, 10.792], [6.352, 0.718, 4.96], [9.973, 8.596, 2.149], [10.405, 4.79, 5.207], [4.208, 5.178, 5.373], [8.153, 6.196, 6.818], [7.596, 3.157, 4.391], [10.807, 10.111, 11.107], [6.452, 6.361, 4.232], [3.753, 2.247, 5.642], [2.525, 9.6, 0.638], [5.727, 9.221, 4.214], [8.269, 4.834, 9.863], [4.336, 1.95, 8.425], [5.708, 5.418, 8.062], [7.447, 9.612, 2.019], [6.832, 6.893, 1.435], [10.934, 10.357, 4.687], [4.617, 3.845, 2.775], [1.556, 7.593, 1.602], [0.527, 7.081, 4.306], [0.468, 6.711, 9.944], [4.372, 1.141, 10.922], [2.202, 10.18, 6.48], [10.816, 8.5, 6.716], [5.39, 8.115, 6.831], [1.285, 1.317, 10.924], [10.064, 2.699, 2.763], [6.278, 3.335, 6.438], [9.204, 7.803, 8.926], [6.688, 1.505, 1.776], [9.976, 0.108, 8.343], [9.245, 6.259, 0.574], [3.626, 6.633, 0.447], [9.107, 6.336, 3.392], [5.956, 10.371, 9.851], [3.356, 4.41, 9.082], [1.054, 8.905, 8.902], [9.501, 0.311, 2.011], [10.917, 6.056, 7.484], [8.985, 3.037, 7.324], [4.146, 1.008, 2.568], [2.823, 3.326, 0.705], [5.875, 4.535, 0.045], [2.635, 9.555, 3.437], [4.768, 10.645, 7.469], [2.994, 10.623, 9.351], [8.565, 8.609, 5.05], [8.246, 1.369, 10.291], [1.474, 1.436, 2.694], [1.952, 4.336, 3.412], [3.621, 6.973, 3.128], [0.604, 5.058, 1.179], [4.812, 9.146, 1.633], [9.008, 1.048, 5.416], [1.387, 1.525, 8.261], [6.543, 7.12, 10.059]], "W": [[7.42, 1.847, 5.929], [10.843, 7.567, 8.399], [7.506, 5.527, 0.416], [3.147, 8.477, 2.151], [9.434, 9.889, 1.086], [4.54, 0.335, 9.181]]}}, "structure_relaxed_by_dft": {"cubic_cell_side_angstrom": 11.092, "positions_angstrom": {"In": [[2.123, 7.846, 10.533], [0.755, 10.924, 9.324], [2.337, 1.111, 6.465], [7.943, 10.763, 9.119], [7.489, 7.89, 3.367], [1.267, 8.918, 5.077], [0.042, 3.569, 6.733], [10.874, 6.657, 2.306], [2.989, 5.175, 1.796], [9.496, 10.117, 6.213], [4.09, 3.96, 7.143], [8.528, 2.118, 1.159], [4.628, 5.879, 9.804], [5.896, 10.931, 2.869], [9.093, 4.272, 3.632], [3.385, 8.807, 7.516], [10.428, 4.999, 10.462], [6.316, 8.736, 0.247], [4.741, 7.208, 5.022], [10.78, 1.091, 3.904], [9.736, 2.178, 9.133], [5.098, 2.701, 1.08], [6.204, 9.906, 6.076], [1.946, 5.606, 5.12], [9.662, 6.763, 5.481], [3.009, 2.534, 3.734], [7.034, 7.432, 7.987], [2.12, 2.914, 9.621], [7.526, 4.466, 7.831], [0.683, 2.971, 1.447], [2.711, 0.525, 1.089], [5.837, 4.343, 4.378]], "O": [[2.758, 7.547, 5.855], [1.986, 4.269, 6.658], [7.744, 9.496, 7.453], [7.112, 1.027, 7.51], [3.661, 7.688, 9.163], [0.091, 3.729, 8.928], [10.127, 2.975, 0.084], [7.859, 4.242, 1.661], [0.785, 2.041, 5.386], [8.267, 9.438, 10.759], [6.394, 0.682, 4.945], [9.978, 8.568, 2.143], [10.343, 4.726, 5.206], [4.178, 5.166, 5.377], [8.127, 6.155, 6.799], [7.572, 3.125, 4.397], [10.763, 10.112, 11.06], [6.435, 6.308, 4.235], [3.803, 2.247, 5.596], [2.525, 9.591, 0.639], [5.703, 9.17, 4.198], [8.242, 4.798, 9.833], [4.181, 1.969, 8.363], [5.676, 5.388, 8.044], [7.452, 9.595, 2.02], [6.788, 6.895, 1.449], [10.895, 10.296, 4.641], [4.591, 3.85, 2.771], [1.545, 7.613, 1.62], [0.517, 7.049, 4.337], [0.491, 6.68, 9.905], [4.411, 1.162, 10.859], [2.2, 10.169, 6.489], [10.796, 8.52, 6.714], [5.374, 8.095, 6.835], [1.306, 1.314, 10.839], [10.047, 2.702, 2.752], [6.257, 3.31, 6.437], [9.197, 7.725, 8.885], [6.681, 1.513, 1.795], [9.931, 0.107, 8.321], [9.195, 6.274, 0.552], [3.64, 6.638, 0.485], [9.083, 6.325, 3.384], [5.917, 10.31, 9.801], [3.306, 4.449, 9.076], [1.08, 8.874, 8.879], [9.477, 0.317, 2.024], [10.984, 6.051, 7.393], [8.932, 2.988, 7.271], [4.142, 1.019, 2.553], [2.813, 3.319, 0.709], [5.85, 4.524, 0.043], [2.642, 9.557, 3.465], [4.76, 10.658, 7.414], [2.985, 10.61, 9.31], [8.517, 8.575, 5.058], [8.173, 1.396, 10.249], [1.463, 1.413, 2.644], [1.925, 4.339, 3.403], [3.593, 6.968, 3.147], [0.588, 5.073, 1.167], [4.801, 9.173, 1.642], [9.028, 1.041, 5.422], [1.286, 1.548, 8.177], [6.545, 7.08, 10.045]], "W": [[7.435, 1.843, 5.942], [10.851, 7.532, 8.356], [7.47, 5.538, 0.409], [3.143, 8.482, 2.164], [9.405, 9.859, 1.095], [4.527, 0.354, 9.127]]}}, "run_times": ["r²SCAN response to a field in our DFT code, 4 runs (99 to 104 atoms): 35 to 42 s each on one H100."]}